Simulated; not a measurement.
{"material": "amorphous Hf₀.₈Zr₀.₂O₁.₂₂N₀.₅₂ on Ge", "family": "amorphous insulators on silicon, germanium and other cubic channels", "design": {"channel": "Ge", "host": "Hf", "guest": "Zr", "share": 0.2, "nitrogen": 0.3}, "what": "one periodic stack of amorphous Hf₀.₈Zr₀.₂O₁.₂₂N₀.₅₂ and Ge(001), with two interfaces", "formula": "Hf37Zr9Ge88N28O66", "method": "A stack is periodic, with two abrupt interfaces on Ge(001), and has no native oxide, interlayer, hydrogen or fixed charge. The insulator has just enough extra anions to take the electrons of the faces' cut bonds. The insulator was melted and quenched between the faces by the learned potential PET-MAD, with every mass set to 25 u, under restraints that keep the channel whole, its back bonds free of anions, the anions apart and the film unpolarised. Then r²SCAN relaxed it for up to about eight steps at one k-point, with the channel's inner planes held, and lined up the two sides by the potentials at their atoms. The insulator's edges are medians over 6 cells of the glass alone, which PET-MAD quenched and r²SCAN relaxed. They are from PBE0 with 1/ε∞ of exact exchange, in one snapshot of PET-MAD's zero-point and 300 K vibrations. The channel's edges are HSE06's at r²SCAN's lattice, with the valence edge raised as spin–orbit coupling raises r²SCAN's. The code is our DFT code, but for the channel's lattice and spin–orbit shift and the glass's ε∞, which are VASP's.", "check_against_measurements": {"summary": "This method failed its check, against internal photoemission from one group on 12 channels and photoemission from seven groups on silicon. Between channels, a change in the insulator's conduction edge over the channel's valence edge was 0.68 eV off (root mean square), where 0.5 was allowed and predicting no change gives 0.70. A change of insulator was 0.69 eV off for electrons, against 0.64, and 0.87 for holes, against 0.92. Without silica, both were about twice as far off as predicting no change. Against internal photoemission, the conduction edges of insulators other than silica lay 0.5 eV too low on silicon, on average, and 0.5 eV too high on germanium. Barriers for holes were 0.7 eV too high on average, and Al₂O₃'s and HfO₂'s on silicon 0.9 to 2.3 eV too high. Nine of the alloy channels weren't compared, SiGe among them. The channel's gap, which the barrier for electrons subtracts, is unchecked, as are the density, the permittivity and the bonds.", "properties": {}}, "caveats": ["The potential feels no long-range field, and it sets where the ions near the interface end up, and so the interface's dipole. Melting eight pairs again in r²SCAN moved their mean barriers by up to 0.7 eV, and the standard errors leave that out.", "A stack has a gap if r²SCAN gives it over 0.3 eV at its one k-point. The others are averaged in, and the mean is unsound if they are the majority.", "By our own rule, a cell is partly crystallised if its cations' strongest Bragg peak is over half a perfect crystal's. Glassy ones have 0.15 to 0.4 of it, and some lie between.", "The hybrid's gaps of these glasses can miss those of real films by about 2 eV either way. Silica's is 9.9 eV against a measured 8.9 (Afanas'ev and Stesmans, 2000)."], "against_photoemission": "This very pair wasn't compared. In the check's HfO₂ on Ge, the insulator's conduction edge over the channel's valence edge is 0.52 eV above one group's measured value, and the barrier for holes is within 0.1 eV of what follows from that group's gap of the insulator. Nitrogen moves the valence edge, and this design may miss by another amount.", "this_stack": {"electron_barrier_ev": 2.348, "hole_barrier_ev": 1.353, "r2scan_gap_at_one_k_point_ev": 0.199}, "mean_of_all_stacks": {"electron_barrier_ev": 1.914, "hole_barrier_ev": 1.787, "percent_with_a_gap": 50.0}, "partly_crystallised": false, "strongest_bragg_peak_of_the_cations": 0.295, "mean_atom_of_the_channel_faces": {"bonds_to_insulator_anions": 1.812, "bonds_to_insulator_cations": 0.188, "bonds_along_the_face": 0.125, "share_with_under_four_bonds": 0.062}, "largest_force_left_ev_angstrom": 0.386, "quench_ps": 13.8, "structure_from_learned_potential": {"lattice_angstrom": [[11.361, 0.0, 0.0], [0.0, 11.361, 0.0], [0.0, 0.0, 30.455]], "sites_fractional": [["Ge", 0.9695, 0.9712, 0.4626], ["Ge", 0.288, 0.2742, 0.4628], ["Ge", 0.9816, 0.4858, 0.486], ["Ge", 0.2517, 0.7692, 0.4715], ["Ge", 0.4762, 0.9896, 0.4699], ["Ge", 0.7546, 0.2771, 0.472], ["Ge", 0.4777, 0.4975, 0.4672], ["Ge", 0.7753, 0.7453, 0.4678], ["Ge", 0.1204, 0.3836, 0.4278], ["Ge", 0.3813, 0.1253, 0.4159], ["Ge", 0.1209, 0.8729, 0.419], ["Ge", 0.366, 0.6336, 0.4219], ["Ge", 0.6244, 0.3878, 0.4199], ["Ge", 0.8658, 0.1323, 0.4244], ["Ge", 0.6249, 0.8675, 0.4268], ["Ge", 0.8875, 0.6059, 0.4215], ["Ge", 0.0037, 0.2517, 0.3771], ["Ge", 0.2491, 1.0, 0.3731], ["Ge", 0.9962, 0.7434, 0.3737], ["Ge", 0.2439, 0.4999, 0.3756], ["Ge", 0.5073, 0.2538, 0.3728], ["Ge", 0.7446, 0.9985, 0.3767], ["Ge", 0.5004, 0.7515, 0.3755], ["Ge", 0.7526, 0.5022, 0.3727], ["Ge", 0.125, 0.125, 0.3264], ["Ge", 0.375, 0.375, 0.3264], ["Ge", 0.125, 0.625, 0.3264], ["Ge", 0.375, 0.875, 0.3264], ["Ge", 0.625, 0.125, 0.3264], ["Ge", 0.875, 0.375, 0.3264], ["Ge", 0.625, 0.625, 0.3264], ["Ge", 0.875, 0.875, 0.3264], ["Ge", 0.0, 0.0, 0.2798], ["Ge", 0.25, 0.25, 0.2798], ["Ge", 0.0, 0.5, 0.2798], ["Ge", 0.25, 0.75, 0.2798], ["Ge", 0.5, 0.0, 0.2798], ["Ge", 0.75, 0.25, 0.2798], ["Ge", 0.5, 0.5, 0.2798], ["Ge", 0.75, 0.75, 0.2798], ["Ge", 0.125, 0.375, 0.2331], ["Ge", 0.375, 0.125, 0.2331], ["Ge", 0.125, 0.875, 0.2331], ["Ge", 0.375, 0.625, 0.2331], ["Ge", 0.625, 0.375, 0.2331], ["Ge", 0.875, 0.125, 0.2331], ["Ge", 0.625, 0.875, 0.2331], ["Ge", 0.875, 0.625, 0.2331], ["Ge", 0.0, 0.25, 0.1865], ["Ge", 0.25, 0.0, 0.1865], ["Ge", 0.0, 0.75, 0.1865], ["Ge", 0.25, 0.5, 0.1865], ["Ge", 0.5, 0.25, 0.1865], ["Ge", 0.75, 0.0, 0.1865], ["Ge", 0.5, 0.75, 0.1865], ["Ge", 0.75, 0.5, 0.1865], ["Ge", 0.125, 0.125, 0.1399], ["Ge", 0.375, 0.375, 0.1399], ["Ge", 0.125, 0.625, 0.1399], ["Ge", 0.375, 0.875, 0.1399], ["Ge", 0.625, 0.125, 0.1399], ["Ge", 0.875, 0.375, 0.1399], ["Ge", 0.625, 0.625, 0.1399], ["Ge", 0.875, 0.875, 0.1399], ["Ge", 0.0028, 0.0008, 0.0938], ["Ge", 0.2514, 0.2476, 0.0922], ["Ge", 0.0062, 0.4977, 0.0923], ["Ge", 0.2564, 0.7446, 0.0913], ["Ge", 0.5009, 0.0035, 0.09], ["Ge", 0.7463, 0.2525, 0.0914], ["Ge", 0.5029, 0.502, 0.0929], ["Ge", 0.7478, 0.7534, 0.0914], ["Ge", 0.1362, 0.3793, 0.0444], ["Ge", 0.378, 0.1306, 0.0419], ["Ge", 0.1318, 0.8749, 0.0484], ["Ge", 0.3918, 0.6299, 0.0423], ["Ge", 0.6192, 0.3768, 0.0437], ["Ge", 0.8804, 0.131, 0.0484], ["Ge", 0.6318, 0.8894, 0.0419], ["Ge", 0.8787, 0.6215, 0.0481], ["Ge", 0.0198, 0.2377, 1.0], ["Ge", 0.2447, 0.0039, 0.9978], ["Ge", 0.9736, 0.7817, 0.0063], ["Ge", 0.2982, 0.4688, 0.0005], ["Ge", 0.4524, 0.2987, 0.9964], ["Ge", 0.7813, 0.9997, 0.9968], ["Ge", 0.5445, 0.7384, 0.9928], ["Ge", 0.7447, 0.5126, 0.9989], ["N", 0.7715, 0.4611, 0.9444], ["O", 0.6247, 0.3436, 0.7916], ["Hf", 0.8508, 0.2658, 0.668], ["Hf", 0.8065, 0.9948, 0.7933], ["O", 0.7568, 0.9264, 0.5762], ["Hf", 0.4068, 0.891, 0.9128], ["Hf", 0.3663, 0.4559, 0.7226], ["O", 0.4678, 0.3028, 0.5952], ["O", 0.6704, 0.651, 0.9978], ["O", 0.0356, 0.9224, 0.8015], ["O", 0.332, 0.907, 0.4879], ["Hf", 0.6766, 0.7627, 0.7358], ["O", 0.6061, 0.0269, 0.6262], ["Hf", 0.1082, 0.4027, 0.636], ["N", 0.8637, 0.3827, 0.7677], ["Zr", 0.5924, 0.385, 0.6447], ["Hf", 0.5625, 0.2479, 0.7396], ["Hf", 0.2775, 0.038, 0.535], ["O", 0.5135, 0.5165, 0.9414], ["O", 0.9164, 0.0505, 0.7458], ["O", 0.2334, 0.0215, 0.794], ["O", 0.909, 0.1017, 0.6524], ["N", 0.4968, 0.266, 0.9391], ["N", 0.2515, 0.9759, 0.9383], ["O", 0.0023, 0.3382, 0.6905], ["O", 0.763, 0.4278, 0.6655], ["O", 0.8872, 0.1343, 0.8306], ["O", 0.4794, 0.0512, 0.5226], ["Zr", 0.7467, 0.483, 0.7299], ["O", 0.7219, 0.2267, 0.7127], ["Hf", 0.5853, 0.101, 0.9193], ["Hf", 0.8257, 0.325, 0.564], ["Hf", 0.6304, 0.6157, 0.5701], ["N", 0.3113, 0.0848, 0.6838], ["O", 0.0401, 0.7937, 0.6976], ["O", 0.6548, 0.9255, 0.7044], ["N", 0.185, 0.4882, 0.7435], ["O", 0.7946, 0.712, 0.9027], ["Hf", 0.9476, 0.7509, 0.8073], ["Hf", 0.5599, 0.4999, 0.8127], ["N", 0.8698, 0.3701, 0.4986], ["O", 0.4486, 0.1404, 0.8604], ["O", 0.8211, 0.882, 0.8492], ["O", 0.3265, 0.6112, 0.6893], ["O", 0.0348, 0.7402, 0.9536], ["O", 0.2589, 0.5313, 0.9492], ["N", 0.0019, 0.7359, 0.5917], ["Hf", 0.0481, 0.3684, 0.7544], ["O", 0.285, 0.7895, 0.7627], ["O", 0.6724, 0.1052, 0.801], ["N", 0.9987, 0.2505, 0.941], ["O", 0.2081, 0.7184, 0.5226], ["O", 0.3134, 0.7351, 0.922], ["Hf", 0.5178, 0.0114, 0.8164], ["N", 0.4345, 0.8806, 0.6643], ["N", 0.581, 0.9492, 0.8804], ["O", 0.0817, 0.4212, 0.8189], ["O", 0.2598, 0.6807, 0.8453], ["Hf", 0.5342, 0.3528, 0.5386], ["Hf", 0.2942, 0.1382, 0.7472], ["O", 0.0304, 0.5302, 0.9029], ["N", 0.1254, 0.2103, 0.7579], ["N", 0.8777, 0.8834, 0.9774], ["O", 0.265, 0.7632, 0.6228], ["O", 0.2842, 0.3667, 0.6678], ["O", 0.3735, 0.8836, 0.8414], ["N", 0.8875, 0.858, 0.4883], ["Hf", 0.5117, 0.0253, 0.6874], ["O", 0.6355, 0.7142, 0.6734], ["N", 0.5337, 0.5316, 0.5211], ["O", 0.5315, 0.7672, 0.9353], ["O", 0.24, 0.2593, 0.9299], ["O", 0.9739, 0.0231, 0.9055], ["Hf", 0.696, 0.096, 0.574], ["Hf", 0.3671, 0.2826, 0.8861], ["Zr", 0.34, 0.2189, 0.6368], ["O", 0.0976, 0.9923, 0.6474], ["O", 0.8317, 0.8305, 0.7641], ["Hf", 0.8677, 0.1725, 0.9048], ["O", 0.6975, 0.2345, 0.8844], ["Zr", 0.8628, 0.7913, 0.5559], ["N", 0.0512, 0.7811, 0.8676], ["O", 0.5259, 0.658, 0.8524], ["N", 0.7492, 0.0905, 0.9489], ["N", 0.0658, 0.5743, 0.6626], ["Hf", 0.9639, 0.9597, 0.6908], ["O", 0.6618, 0.5996, 0.7731], ["O", 0.8464, 0.8614, 0.6602], ["O", 0.5058, 0.2176, 0.6733], ["N", 0.411, 0.3548, 0.4862], ["N", 0.9592, 0.3191, 0.6071], ["N", 0.2691, 0.4436, 0.869], ["O", 0.5494, 0.7594, 0.5973], ["Hf", 0.4604, 0.7019, 0.6591], ["O", 0.0965, 0.6836, 0.7826], ["O", 0.7195, 0.2375, 0.6157], ["Hf", 0.4366, 0.736, 0.791], ["Zr", 0.3969, 0.5747, 0.9007], ["O", 0.1184, 0.1087, 0.9925], ["Hf", 0.9259, 0.6908, 0.6543], ["O", 0.4891, 0.4127, 0.8667], ["Hf", 0.855, 0.5389, 0.8875], ["O", 0.7074, 0.4625, 0.8573], ["O", 0.5225, 0.5418, 0.6253], ["Hf", 0.6246, 0.3926, 0.9138], ["N", 0.4751, 0.0789, 0.7535], ["Hf", 0.6542, 0.7961, 0.8647], ["Hf", 0.0266, 0.1263, 0.6005], ["O", 0.8238, 0.6349, 0.7108], ["Hf", 0.2209, 0.534, 0.8099], ["O", 0.1133, 0.0215, 0.5553], ["Hf", 0.9211, 0.8486, 0.9087], ["O", 0.684, 0.4368, 0.5781], ["O", 0.4814, 0.005, 0.9566], ["N", 0.7449, 0.6848, 0.5214], ["N", 0.6006, 0.8456, 0.7995], ["O", 0.1703, 0.2277, 0.6137], ["Hf", 0.6736, 0.8561, 0.634], ["O", 0.8727, 0.6104, 0.8278], ["O", 0.9026, 0.3453, 0.8694], ["Zr", 0.1442, 0.6726, 0.9082], ["N", 0.5533, 0.4277, 0.7112], ["O", 0.1723, 0.4944, 0.586], ["Zr", 0.0992, 0.3597, 0.8831], ["Zr", 0.7876, 0.2986, 0.819], ["Hf", 0.2748, 0.9388, 0.6421], ["Hf", 0.1986, 0.8454, 0.8147], ["N", 0.6729, 0.2339, 0.5236], ["O", 0.4956, 0.7295, 0.7312], ["O", 0.3787, 0.2949, 0.754], ["Hf", 0.1608, 0.6667, 0.5839], ["N", 0.1306, 0.1858, 0.8598], ["O", 0.2437, 0.1861, 0.5081], ["O", 0.7759, 0.6943, 0.6077], ["N", 0.3994, 0.5468, 0.7857], ["Zr", 0.1596, 0.6525, 0.712], ["Hf", 0.0683, 0.103, 0.8048], ["O", 0.3338, 0.0512, 0.5965], ["O", 0.8696, 0.1378, 0.5617], ["Hf", 0.1344, 0.1097, 0.9212]]}, "structure_after_r2scan": {"lattice_angstrom": [[11.361, 0.0, 0.0], [0.0, 11.361, 0.0], [0.0, 0.0, 30.455]], "sites_fractional": [["Ge", 0.9721, 0.9794, 0.4767], ["Ge", 0.286, 0.2593, 0.4638], ["Ge", 0.9699, 0.4741, 0.481], ["Ge", 0.2545, 0.7686, 0.4739], ["Ge", 0.4932, 0.9835, 0.4716], ["Ge", 0.7406, 0.2788, 0.4711], ["Ge", 0.4655, 0.4955, 0.4669], ["Ge", 0.77, 0.7514, 0.4684], ["Ge", 0.1189, 0.3711, 0.4269], ["Ge", 0.3893, 0.1199, 0.4169], ["Ge", 0.1201, 0.8812, 0.4239], ["Ge", 0.3617, 0.6324, 0.4207], ["Ge", 0.6185, 0.3919, 0.4189], ["Ge", 0.8636, 0.1311, 0.4279], ["Ge", 0.6249, 0.8651, 0.4227], ["Ge", 0.8829, 0.6145, 0.421], ["Ge", 0.9966, 0.2471, 0.3774], ["Ge", 0.2501, 0.9992, 0.3747], ["Ge", 0.0007, 0.7488, 0.3758], ["Ge", 0.2399, 0.4958, 0.3761], ["Ge", 0.5072, 0.254, 0.373], ["Ge", 0.7484, 0.0001, 0.377], ["Ge", 0.4978, 0.7489, 0.3743], ["Ge", 0.7527, 0.5028, 0.3728], ["Ge", 0.125, 0.125, 0.3264], ["Ge", 0.375, 0.375, 0.3264], ["Ge", 0.125, 0.625, 0.3264], ["Ge", 0.375, 0.875, 0.3264], ["Ge", 0.625, 0.125, 0.3264], ["Ge", 0.875, 0.375, 0.3264], ["Ge", 0.625, 0.625, 0.3264], ["Ge", 0.875, 0.875, 0.3264], ["Ge", 0.0, 0.0, 0.2798], ["Ge", 0.25, 0.25, 0.2798], ["Ge", 0.0, 0.5, 0.2798], ["Ge", 0.25, 0.75, 0.2798], ["Ge", 0.5, 0.0, 0.2798], ["Ge", 0.75, 0.25, 0.2798], ["Ge", 0.5, 0.5, 0.2798], ["Ge", 0.75, 0.75, 0.2798], ["Ge", 0.125, 0.375, 0.2331], ["Ge", 0.375, 0.125, 0.2331], ["Ge", 0.125, 0.875, 0.2331], ["Ge", 0.375, 0.625, 0.2331], ["Ge", 0.625, 0.375, 0.2331], ["Ge", 0.875, 0.125, 0.2331], ["Ge", 0.625, 0.875, 0.2331], ["Ge", 0.875, 0.625, 0.2331], ["Ge", 0.0, 0.25, 0.1865], ["Ge", 0.25, 0.0, 0.1865], ["Ge", 0.0, 0.75, 0.1865], ["Ge", 0.25, 0.5, 0.1865], ["Ge", 0.5, 0.25, 0.1865], ["Ge", 0.75, 0.0, 0.1865], ["Ge", 0.5, 0.75, 0.1865], ["Ge", 0.75, 0.5, 0.1865], ["Ge", 0.125, 0.125, 0.1399], ["Ge", 0.375, 0.375, 0.1399], ["Ge", 0.125, 0.625, 0.1399], ["Ge", 0.375, 0.875, 0.1399], ["Ge", 0.625, 0.125, 0.1399], ["Ge", 0.875, 0.375, 0.1399], ["Ge", 0.625, 0.625, 0.1399], ["Ge", 0.875, 0.875, 0.1399], ["Ge", 0.0012, 0.001, 0.0938], ["Ge", 0.2494, 0.2463, 0.0922], ["Ge", 0.003, 0.4987, 0.092], ["Ge", 0.2541, 0.7444, 0.0918], ["Ge", 0.4997, 0.0036, 0.0903], ["Ge", 0.7441, 0.2529, 0.0916], ["Ge", 0.5019, 0.5023, 0.0925], ["Ge", 0.7469, 0.7524, 0.091], ["Ge", 0.1301, 0.3762, 0.0446], ["Ge", 0.3745, 0.1271, 0.0419], ["Ge", 0.1267, 0.872, 0.0484], ["Ge", 0.3827, 0.6251, 0.0423], ["Ge", 0.6126, 0.371, 0.0431], ["Ge", 0.8748, 0.1283, 0.0483], ["Ge", 0.626, 0.8851, 0.0419], ["Ge", 0.8731, 0.6187, 0.0464], ["Ge", 0.0146, 0.2345, 0.9998], ["Ge", 0.238, 0.0029, 0.9983], ["Ge", 0.9678, 0.7805, 0.0054], ["Ge", 0.2897, 0.4638, 0.9999], ["Ge", 0.4424, 0.2937, 0.9949], ["Ge", 0.7739, 0.997, 0.9963], ["Ge", 0.5351, 0.7321, 0.9934], ["Ge", 0.735, 0.5063, 0.9979], ["N", 0.7556, 0.4543, 0.9432], ["O", 0.6073, 0.3339, 0.7905], ["Hf", 0.8284, 0.2566, 0.6678], ["Hf", 0.8091, 0.9919, 0.7907], ["O", 0.7483, 0.9242, 0.5786], ["Hf", 0.3932, 0.8829, 0.9118], ["Hf", 0.3482, 0.4482, 0.7227], ["O", 0.4446, 0.2942, 0.593], ["O", 0.6592, 0.643, 0.9993], ["O", 0.0109, 0.9248, 0.8018], ["O", 0.349, 0.906, 0.4875], ["Hf", 0.6563, 0.7601, 0.7364], ["O", 0.586, 0.0206, 0.6236], ["Hf", 0.0884, 0.3946, 0.6327], ["N", 0.8448, 0.3738, 0.7658], ["Zr", 0.5722, 0.3762, 0.6439], ["Hf", 0.5416, 0.2426, 0.738], ["Hf", 0.2338, 0.9997, 0.5296], ["O", 0.4968, 0.5063, 0.9411], ["O", 0.897, 0.042, 0.7376], ["O", 0.2168, 0.0118, 0.7916], ["O", 0.8862, 0.0961, 0.6471], ["N", 0.4843, 0.256, 0.9383], ["N", 0.2412, 0.9719, 0.9393], ["O", 0.9837, 0.3317, 0.6882], ["O", 0.7437, 0.418, 0.6643], ["O", 0.8828, 0.1348, 0.8286], ["O", 0.5494, 0.0181, 0.5227], ["Zr", 0.7311, 0.4792, 0.7284], ["O", 0.6967, 0.2142, 0.7094], ["Hf", 0.572, 0.0912, 0.9185], ["Hf", 0.8018, 0.3184, 0.5636], ["Hf", 0.615, 0.6144, 0.5698], ["N", 0.2892, 0.076, 0.6801], ["O", 0.0316, 0.7925, 0.6936], ["O", 0.6356, 0.9194, 0.7023], ["N", 0.1646, 0.484, 0.7415], ["O", 0.7844, 0.7069, 0.9034], ["Hf", 0.9293, 0.7451, 0.8064], ["Hf", 0.5437, 0.4911, 0.8123], ["N", 0.8592, 0.3692, 0.4975], ["O", 0.4376, 0.1308, 0.8603], ["O", 0.8064, 0.8766, 0.8489], ["O", 0.3131, 0.6004, 0.689], ["O", 0.0275, 0.7393, 0.9528], ["O", 0.2438, 0.5272, 0.9499], ["N", 0.9872, 0.7341, 0.5908], ["Hf", 0.0304, 0.3611, 0.7525], ["O", 0.265, 0.7785, 0.7609], ["O", 0.6661, 0.0914, 0.8005], ["N", 0.9888, 0.2456, 0.9408], ["O", 0.204, 0.7513, 0.528], ["O", 0.3007, 0.7277, 0.9199], ["Hf", 0.5088, 0.0061, 0.8144], ["N", 0.4189, 0.8745, 0.6614], ["N", 0.5654, 0.9386, 0.8792], ["O", 0.066, 0.4108, 0.8179], ["O", 0.241, 0.6738, 0.8431], ["Hf", 0.5177, 0.3568, 0.5395], ["Hf", 0.2773, 0.128, 0.7446], ["O", 0.0152, 0.5265, 0.9022], ["N", 0.1095, 0.204, 0.7585], ["N", 0.8711, 0.8818, 0.9774], ["O", 0.2437, 0.7482, 0.6283], ["O", 0.2578, 0.3568, 0.6643], ["O", 0.3523, 0.875, 0.8406], ["N", 0.8807, 0.8578, 0.4908], ["Hf", 0.4943, 0.02, 0.6849], ["O", 0.6225, 0.7067, 0.6737], ["N", 0.5134, 0.5356, 0.5206], ["O", 0.5183, 0.7611, 0.9366], ["O", 0.2313, 0.257, 0.9333], ["O", 0.9659, 0.0223, 0.9032], ["Hf", 0.6686, 0.0824, 0.5695], ["Hf", 0.3461, 0.2707, 0.8846], ["Zr", 0.3143, 0.2138, 0.6336], ["O", 0.0744, 0.9874, 0.6349], ["O", 0.8127, 0.8235, 0.7641], ["Hf", 0.8551, 0.1696, 0.9047], ["O", 0.6851, 0.2268, 0.8841], ["Zr", 0.8476, 0.7886, 0.5565], ["N", 0.0372, 0.7767, 0.8661], ["O", 0.5099, 0.6478, 0.8521], ["N", 0.7382, 0.0849, 0.9484], ["N", 0.0586, 0.5733, 0.6558], ["Hf", 0.9507, 0.9549, 0.6841], ["O", 0.643, 0.592, 0.7715], ["O", 0.8297, 0.8526, 0.6596], ["O", 0.4812, 0.2124, 0.6709], ["N", 0.3963, 0.3551, 0.4854], ["N", 0.9378, 0.3074, 0.6054], ["N", 0.2519, 0.4399, 0.869], ["O", 0.5361, 0.7553, 0.597], ["Hf", 0.4464, 0.6948, 0.6602], ["O", 0.0758, 0.68, 0.7805], ["O", 0.6972, 0.2324, 0.6129], ["Hf", 0.4172, 0.7282, 0.791], ["Zr", 0.3809, 0.5639, 0.8999], ["O", 0.1115, 0.1057, 0.9938], ["Hf", 0.9096, 0.6843, 0.6534], ["O", 0.4709, 0.4024, 0.866], ["Hf", 0.8391, 0.5338, 0.8867], ["O", 0.6916, 0.4544, 0.8564], ["O", 0.5049, 0.5365, 0.6237], ["Hf", 0.6079, 0.3837, 0.9127], ["N", 0.4582, 0.073, 0.752], ["Hf", 0.6412, 0.7884, 0.863], ["Hf", 0.9947, 0.1272, 0.5957], ["O", 0.8175, 0.6242, 0.7096], ["Hf", 0.2028, 0.5274, 0.8086], ["O", 0.0551, 0.0156, 0.5313], ["Hf", 0.9084, 0.8462, 0.9068], ["O", 0.6638, 0.4346, 0.5767], ["O", 0.4722, 0.9952, 0.9566], ["N", 0.7312, 0.6832, 0.5195], ["N", 0.5792, 0.8344, 0.7988], ["O", 0.1501, 0.2175, 0.6056], ["Hf", 0.656, 0.8515, 0.6343], ["O", 0.8518, 0.6068, 0.8272], ["O", 0.8891, 0.3404, 0.8691], ["Zr", 0.1313, 0.6681, 0.907], ["N", 0.5336, 0.4208, 0.7095], ["O", 0.143, 0.4824, 0.5796], ["Zr", 0.0845, 0.3592, 0.8831], ["Zr", 0.7712, 0.292, 0.8182], ["Hf", 0.2539, 0.925, 0.6418], ["Hf", 0.1788, 0.8393, 0.813], ["N", 0.6522, 0.243, 0.5201], ["O", 0.476, 0.723, 0.7306], ["O", 0.3577, 0.2859, 0.7517], ["Hf", 0.1404, 0.6545, 0.5889], ["N", 0.1455, 0.1839, 0.861], ["O", 0.2586, 0.1527, 0.5066], ["O", 0.7621, 0.6858, 0.6067], ["N", 0.3816, 0.5359, 0.7848], ["Zr", 0.1485, 0.6488, 0.7099], ["Hf", 0.0652, 0.1033, 0.8086], ["O", 0.2951, 0.0164, 0.5878], ["O", 0.8445, 0.1366, 0.5556], ["Hf", 0.1259, 0.1067, 0.9221]]}, "definitions": "The barrier for holes is the channel's valence edge less the insulator's, and that for electrons is the insulator's conduction edge less the channel's. By our own rule, the glass's valence edge passes over one filled level for every 20 anions, which in oxides usually puts it 0.2 to 0.7 eV under the highest, and with nitrogen can put it further. Its conduction edge passes over up to as many empty levels that are spread over fewer than ten atoms.", "run_times": ["r²SCAN and HSE06 on the channel's crystal in our DFT code (8 atoms): 44 s on 16 vCPUs (Intel Xeon).", "melt, quench and vibrations of the glass with PET-MAD, 6 runs (96 atoms): 1,686 to 1,730 s each on 4 vCPUs (AMD EPYC).", "r²SCAN relaxation of the glass in our DFT code, 6 runs (96 atoms): 181 to 949 s each on 16 vCPUs (AMD EPYC, Intel Xeon).", "levels of the glass in our DFT code, once with HSE06 and twice with dielectric-dependent PBE0, 6 runs (96 atoms): 407 to 654 s each on 16 vCPUs (AMD EPYC, Intel Xeon).", "melt and quench of the insulator on the channel with PET-MAD, 10 runs (228 atoms): 990 to 1,280 s each on 16 vCPUs (AMD EPYC).", "r²SCAN relaxation of the stack in our DFT code, 10 runs (228 atoms): 233 to 1,246 s each on 16 vCPUs (AMD EPYC, Intel Xeon)."]}